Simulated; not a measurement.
{"formula": "CaSnVF6", "space_group": "P-31c", "property": "effective masses", "method": {"name": "r²SCAN+U without spin–orbit coupling or phonons, as the bare bands' conductivity masses, averaged over each edge's carriers at 300 K", "program": "The DFT code and BoltzTraP2 26.3.1"}, "notes": ["A carrier's mass is the harmonic mean over directions.", "The distance to the next band is the least at one k-point, among the states within 0.1 eV of the edge.", "A density-of-states mass is that of one band with both spins which would hold as many carriers.", "Spin–orbit coupling on its heavy atoms can change the masses markedly.", "The moments are held in their order, which a real crystal may have lost at 300 K. Another order, even of nearly the same energy, can halve or double a heavy mass.", "Values are capped at 50 mₑ. A heavier mass is only rough, and the interpolation's noise can make it far too light.", "These masses can depend strongly on the U, and with the same U two codes differed by a quarter in one of our tests. Real carriers in such a crystal may hop as small polarons, which are left out.", "Coordinates of k are in the reciprocal axes of the conventional cell.", "The remaining notes are on the crystal's structure and ground state.", "In our tests on five chlorides and bromides, the gap in r²SCAN with a U was up to 1.5 eV too narrow. We have tested no fluoride, whose gap may be several eV too narrow.", "r²SCAN+U can choose the wrong magnetic order, or give one to a crystal that really has none."], "caution": "Some of these results are doubtful; see the notes after them.", "values": {"electron_mass_mₑ": 0.87, "electron_masses_by_direction_mₑ": {"in the ab plane": 0.99, "along c": 0.7}, "electron_density_of_states_mass_mₑ": 0.55, "effective_density_of_conduction_states_at_300_K_per_cm3": 1e+19, "conduction_bottom_at": "Γ", "distance_to_the_next_conduction_band_of_its_spin_eV": 0.98, "distance_to_the_conduction_bottom_of_the_other_spin_eV": 0.1, "hole_mass_mₑ": "over 50", "hole_masses_by_direction_mₑ": {"in the ab plane": "over 50", "along c": "over 50"}, "hole_density_of_states_mass_mₑ": 22, "effective_density_of_valence_states_at_300_K_per_cm3": 2.6e+21, "valence_top_at": "near k = (0.64, −0.31, 0.27)", "distance_to_the_next_valence_band_of_its_spin_eV": 0.0, "distance_to_the_valence_top_of_the_other_spin_eV": 2.38}, "structure": {"cell": {"a": 5.732, "c": 9.823}, "sites": [["Ca", "2c", "1/3", "2/3", 0.25], ["Sn", "2b", 0, 0, 0], ["V", "2d", "2/3", "1/3", 0.25], ["F", "12i", 0.0217, 0.3615, 0.6361]], "relaxed_in": "r²SCAN+U (U = 1 eV on V)", "starting_structure": "a calculated one from the Alexandria database"}, "ground_state": {"method": "r²SCAN+U", "program": "dft", "energy_above_hull_meV_per_atom": 126, "magnetic_order": "ferromagnetic", "kind_of_order_is_decided_in_this_method": false}, "notes_on_the_results": {"notes": ["Holes, whose edge lies at a point near k = (0.64, −0.31, 0.27): 96 mₑ in the ab plane and 51 along c, with a harmonic mean of 74. Their density-of-states mass, that of one band with both spins which would hold as many carriers as all their valleys do, is 22.0 mₑ. At the edge's own wavevector, the next band of its spin lies 0.05 eV lower. Among the states within 0.1 eV of the edge, that vertical distance falls to zero. The other spin's edge lies about 2.38 eV lower.", "The remaining notes are on the crystal's structure and ground state.", "The magnetic order is undecided, since the lowest states are too close to rank with confidence.", "The gap depends on the order: in r²SCAN+U and on the same k-points, another state, with opposed spins and no net moment, has a gap that is 0.08 eV wider."], "on_the_method": {"known_error": "We have no test on magnets or on bands as narrow as its holes', whose masses depend strongly on the functional and the U, and whose real carriers often hop as small polarons."}}, "run_times": {"this_property": ["r²SCAN+U single point with band energies, 6 runs (18 atoms, 196 k-points, spin-polarised): from 13 s (bands at 1 k-point) to 62 s (bands at 320 k-points) on 16 vCPUs (AMD EPYC), summing to 3.0 min.", "BoltzTraP2, band interpolation and Boltzmann transport (18 atoms, 8 bands, 144 irreducible k-points): 6 s on 4 vCPUs (AMD EPYC).", "Together these used 48 vCPU-minutes."]}}